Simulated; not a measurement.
{"title": "A matched pair for the selective deposition of TiO₂: Ti(NMe₂)₄, with no inhibitor, on W(110) and on SiO₂", "precursor": "Ti(NMe₂)₄ [tetrakis(dimethylamido)titanium]", "series": ["Selective deposition: Ti(NMe₂)₄ [tetrakis(dimethylamido)titanium], with no inhibitor, on two surfaces. The first is each member in turn, and the second is amorphous SiO₂ with 4.1 OH per nm²", "Selective deposition: each precursor, with no inhibitor, on two surfaces. The first is bare W(110), and the second is amorphous SiO₂ with 4.1 OH per nm²"], "method": "Plane-wave PAW DFT, on periodic slabs. Learned potentials quenched any glass and proposed the poses and paths, and r²SCAN+rVV10 refined the lowest, so it gives the structures, bond lengths and charges. The other functionals' energies are single points on those structures, with hybrids only where the slab has a gap. A lower pose or path may exist, and only a few sorts of first reaction were searched.", "known_errors": "Such calculations failed our test of whether they predict a measured selectivity. A kinetic rule, which we fixed beforehand, turned their energies into a call of growth on one surface, on the other, or with no selectivity. It was right for 22 of 50 published cases (44%), where always saying “no selectivity” is right for 25. Of the 25 selective cases it got 6 and had 3 backwards, and it called 9 of the other 25 selective. Where all the functionals agreed it was right for 19 of 38. On 24 further cases it got 11, as does that same guess. This tests the slabs, the energies and that rule together, and says nothing of any one energy's accuracy. The simpler comparisons of rates that are given here weren't tested themselves, and neither they nor the methods' agreement should be read as a forecast of whether or where a film grows. Each surface is one small, ideal patch, which is taken to stay as it is. A rate is that of the most reactive site that was found, however scarce, so a face with few such sites can seem as reactive as one with many. Steps, grain boundaries, dirt, later reactions, the precursor's decomposition in the gas and the growth of nuclei are left out, so a ratio of first steps' rates isn't a film's selectivity. This method's transition states missed our check against measurements: r²SCAN+rVV10 put 18 of 19, mostly of small molecules on silicon and metals, lower against the gas than experiments do, and was off by 0.38 eV on average (76% of their mean size, or 3.7 decades in a rate at 250 °C), and rev-vdW-DF2 by 0.30 eV (59%). A second check judged r²SCAN+rVV10's mean errors by pass marks that we fixed beforehand. Its measurements are mostly of small molecules, and its desorptions mostly of weakly bound ones, near 200 K. The 55 free-energy barriers to desorption from metals were 22% off, mostly too high, which passes, but is no better than guessing one value for all (rev-vdW-DF2 was 30% off, mostly too low, and misses). Without Au and Ag r²SCAN+rVV10's error is 32%, which would miss. The 31 on bare oxides and graphite were 18% off, which passes (rev-vdW-DF2 was 29% off, and misses). The 20 prefactors of desorption were 1.5 decades off, mostly too high, which only just passes, but is no better than guessing one value for all. The 16 free-energy barriers to a first reaction on metals were 26% off, mostly too low, which misses (rev-vdW-DF2 was 26% off, mostly too low, and misses). The 14 free-energy barriers to a layer's decomposition on metals were 51% off, mostly too high, which misses, and is no better than guessing one value for all (rev-vdW-DF2 was 50% off, and misses). The worst was four times too high, in a perfect layer that left its fragments no free site, and 3 more layers gave no value. The 10 chances that a precursor reacts at a collision were 4.2 decades off, too high in 8, which misses, and is no better than guessing one value for all (rev-vdW-DF2 was 4.0 decades off, too high in 8, and misses). About half of those references are our estimates from the dose that saturates a face, whereas the calculation is for its best site. The 12 chances that H₂ or CH₄ reacts at a collision with a metal were 1.6 decades off, too high in 12, which passes (rev-vdW-DF2 was 1.0 decades off, too high in 10, and passes). The 43 full layers' densities were 27% off, which misses. On metals the outcome was right for 42 of 43 molecules that react on heating, and 18 of 27 that leave whole, which misses. Another 5 of its slowest cases hadn't ended. No rate was checked for a precursor of Mo, Ru or Hf, on a native oxide, or for any precursor on a layer. The SiO₂ slab isn't in its lowest form. The values here count from the slab as it was prepared, unless they say otherwise.", "definitions": "Energies are electronic ones, in eV, with no zero-point term. A binding energy, a top and a reaction energy count from the surface and the molecule apart, and are negative where they lie lower. A reaction's top is its highest saddle, or what stands in for one, and its products may lie higher still. Its barrier is that top above the whole molecule's bound state, as it's given. No barrier was searched between that state and the gas or a path's start, so the desorption barrier is taken as the binding's size. A reaction's values are those of the site where its path was followed, and its product may lie lower at another. A table of the fastest reaction's rates takes each method's own fastest at each temperature. A star marks what is bound to the surface, and ·H a molecule or ligand that has taken up a hydrogen.", "rates": {"about": "Rates are by transition-state theory, from each named method's energies on r²SCAN+rVV10's structures, with a value for each temperature. The spread is the range of the methods' logarithms. rev-vdW-DF2 and optB88-vdW are close kin, so their agreement shows little. Gases are ideal, with their translation, rigid rotation, symmetry number and spin. Calculated vibrations are r²SCAN+rVV10's harmonic ones, of the whole molecule and of the surface's light atoms that it engages. A small imaginary one counts as real, and any under 50 cm⁻¹ is raised to that. Estimated vibrations come from a rule of ours, which turns a gas's rigid motions into soft vibrations and is fitted to calculated ones, so their prefactors are only typical ones. On 919 calculated states, most of them outside that fit, it misses the free energy's thermal part by 12% on average (about 13-fold in a rate at 280 °C), and by far more with bulky ligands, so it's shifted to match a like calculated state where there is one. Every site is taken to cover 0.2 nm², to match the calculated one, to ignore its neighbours and to trap each molecule that strikes it while it's empty. Desorption follows from that by detailed balance. “At once” marks a constant over kT/h, about 10¹³ s⁻¹, where this theory fails and no spread is given. A reaction's rate is how fast an unreacted site is converted for good, if that were its only reaction. A product can fall back until its by-product leaves, or until a further step uses it up, which is assumed to take a second. Only the time that a site spends unreacted is counted, so a rate can exceed that step's. An H atom that splits off an arriving molecule on a metal is assumed not to return. The rate includes the wait for a molecule, so it can't exceed the collisions, and methods that all reach that limit may still differ on the barrier. Tunnelling, other conformers and a weakly bound molecule's free gliding are left out, so the spread isn't the whole error. These are single steps on an ideal face, and not rates of growth.", "celsius": [150, 250, 350], "pressures_Pa": {"precursor": 10}}, "surfaces": {"W(110)": {"is": "bare W(110)", "work_function_eV": {"r²SCAN+rVV10": 4.99}}, "SiO₂": {"is": "amorphous SiO₂ with 4.1 OH per nm²", "note": "This is one patch of 1.5 nm² of one glass, whose sites differ from each other and from other patches'. It has strained small rings, and hollows about 5 Å deep.", "slab's_band_edges_from_the_vacuum_eV": {"r²SCAN+rVV10": {"highest_filled": -8.15, "lowest_empty": -1.93}, "HSE06-D3(BJ)": {"highest_filled": -9.09, "lowest_empty": -1.75}}}}, "precursor_on_the_clean_surfaces": {"W(110)": {"cell": "1.13 nm², 64 atoms before the gas, 3×3 k-points and 510 eV", "whole_molecule": {"held_by": "3 bonds between its Ti and the face's W and 3 bonds between its N and the face's W", "shortest_distances_Å": {"its Ti to the face's W": 2.88, "its N to the face's W": 2.23}, "its_most_stretched_bond": "Ti–N, by 11%", "bader_charge_of_the_bound_molecule_e": -0.54, "binding_energy_eV": {"r²SCAN+rVV10": -3.84, "rev-vdW-DF2": -3.28, "optB88-vdW": -3.23, "spread": "0.61 eV (16%)"}, "vibrations": "calculated", "desorption": {"log10_rate_constant_per_second": {"r²SCAN+rVV10": [-21.5, -12.7, -6.9], "rev-vdW-DF2": [-14.8, -7.4, -2.3], "optB88-vdW": [-14.2, -6.8, -1.9], "spread": [7.3, 5.9, 5.0]}}}, "fastest_reaction_by_r²SCAN+rVV10_at_250_C": {"equation": "Ti(NMe₂)₄ → C₈H₂₃N₄Ti* + H*, by C–H scission", "sort": "scission of one of its C–H bonds", "lengths_at_its_top_Å": {"C–H, parting": 1.47}, "bader_charge_of_the_gas's_atoms_at_its_end_e": -1.39, "barrier_eV": {"r²SCAN+rVV10": 0.36, "rev-vdW-DF2": 0.35, "optB88-vdW": 0.41, "spread": "0.06 eV (17%)"}, "top_eV": {"r²SCAN+rVV10": -3.48, "rev-vdW-DF2": -2.94, "optB88-vdW": -2.83, "spread": "0.65 eV (19%)"}, "vibrations": "calculated"}, "other_reactions": [{"equation": "Ti(NMe₂)₄ → Ti(NMe₂)₃* + NMe₂*", "r²SCAN+rVV10": {"top_eV": -3.3}, "notes_on_the_results": {"doubts": ["At 250 °C its product mostly falls back."]}}]}, "SiO₂": {"cell": "1.45 nm², 101 atoms before the gas, 1×1 k-points and 540 eV", "whole_molecule": {"held_by": "2 hydrogen bonds between its N and the face's H", "shortest_distances_Å": {"its N to the face's H": 1.61}, "bader_charge_of_the_bound_molecule_e": 0.18, "binding_energy_eV": {"r²SCAN+rVV10": -1.29, "rev-vdW-DF2": -1.15, "optB88-vdW": -1.47, "HSE06-D3(BJ)": -1.28, "ωB97M-V": -1.2, "spread": "0.32 eV (25%)"}, "vibrations": "calculated", "desorption": {"log10_rate_constant_per_second": {"r²SCAN+rVV10": [5.9, 8.7, 10.6], "rev-vdW-DF2": [7.6, 10.0, 11.7], "optB88-vdW": [3.8, 7.0, 9.1], "HSE06-D3(BJ)": [6.0, 8.8, 10.6], "ωB97M-V": [7.1, 9.6, 11.3], "spread": [3.8, 3.0, 2.6]}}}, "fastest_reaction_by_r²SCAN+rVV10_at_250_C": {"equation": "O–H* + Ti(NMe₂)₄ → O–Ti(NMe₂)₃* + HNMe₂", "doubts": ["Some of these results are doubtful; see the notes after them."], "sort": "exchange of its NMe₂ with the face's O–H", "lengths_at_its_top_Å": {"O–H, parting": 1.6, "H–N, forming": 1.05, "Ti–O, forming": 2.54}, "barrier_eV": "Its top lies below the bound state that is given.", "top_eV": {"r²SCAN+rVV10": -1.36, "rev-vdW-DF2": -1.2, "optB88-vdW": -1.65, "HSE06-D3(BJ)": -1.33, "ωB97M-V": -1.34, "spread": "0.45 eV (33%)"}, "reaction_energy_with_the_by_product_in_the_gas_eV": {"r²SCAN+rVV10": -1.5, "rev-vdW-DF2": -1.35, "optB88-vdW": -1.66, "HSE06-D3(BJ)": -1.55, "ωB97M-V": -1.51, "spread": "0.31 eV (21%)"}, "desorption_barrier_of_the_by_product_eV": {"r²SCAN+rVV10": 0.34, "rev-vdW-DF2": 0.29, "optB88-vdW": 0.35, "HSE06-D3(BJ)": 0.24, "ωB97M-V": 0.24, "spread": "0.11 eV (32%)"}, "vibrations": "calculated and estimated", "notes_on_the_results": {"doubts": ["Its top has no imaginary vibration among the atoms that were moved, so it's very flat, or needs more of the face to move.", "One of its bonds parts where no saddle was located, so its saddle is that of another stage.", "Its saddle is very loose, or another motion's."]}}}}, "comparison": {"about": "These are calculated steps on ideal slabs, and no forecast of whether or where a film grows, even where the methods agree. A rule that we built on such steps called 22 of 50 published cases of selective deposition rightly (44%), where always saying “no selectivity” gets 25. What follows comes from the same states as the rates above. The precursor's uptake is how often an empty site gains it for at least a second. Where the bound molecule stays that long, every collision is assumed to count, less any that a calculated saddle before that state turns back. Otherwise it's the collisions times the chance of its likeliest reaction that leaves its central atom there. It has a range where a product can fall back or carry that atom off, or where the whole molecule, if it ignored its neighbours, would fill most sites but leaves within a second, as the further step that uses that state up takes a second or no time. Where r²SCAN+rVV10 has a by-product leave within that second, its calculated exit is the further step, and gives no range.", "log10_of_the_precursor's_uptake_on_W(110)_over_that_on_SiO₂": {"r²SCAN+rVV10": [0.0, 0.0, 0.6], "rev-vdW-DF2": [0.0, 0.4, 1.8], "optB88-vdW": [0.0, 0.0, 0.0], "spread": [0.0, 0.4, 1.8]}, "at_250_C": "By r²SCAN+rVV10, on W(110) the precursor binds by 3.8 eV and stays, and is assumed to be taken up at every collision, which is an upper limit, as any barrier on its way in is left out. On SiO₂ the precursor is taken up by reacting (O–H* + Ti(NMe₂)₄ → O–Ti(NMe₂)₃* + HNMe₂), at about 10^4 s⁻¹. On SiO₂ part of that reaction's way has no calculated top, so the rate may be too high. Its calculated uptake is within tenfold on the two by all 3 methods. It's over 1 s⁻¹ on both by all 3 methods."}, "run_times": {"about": "Measured hours of all the calculations that this pair draws on, most of which other records share. A card is a GPU.", "programs": ["dft", "dft", "PET-MAD-S 1.6.0", "simple-dftd3 1.7"], "r²SCAN+rVV10": {"core_hours": 570.57}, "rev-vdW-DF2": {"core_hours": 34.8}, "optB88-vdW": {"core_hours": 25.65}, "HSE06-D3(BJ)": {"core_hours": 1.98, "card_hours": 0.03}, "ωB97M-V": {"core_hours": 4.66, "card_hours": 0.06}, "searches, and other runs": {"core_hours": 86.13, "card_hours": 0.06}}}